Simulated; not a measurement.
{"formula": "BaHf(AsO4)2", "space_group": "P-3", "property": "orbital make-up of the electronic states", "method": {"name": "r²SCAN, with Löwdin's projections of the states", "program": "our DFT code", "known_error": "In our tests on 61 crystals, our DFT code and VASP agreed within 0.05 eV on a centre and 1 point on a share nine times in ten, but another choice of orbitals often changes a share by 10 to 60% of itself, and typically moves a centre by 0.1 eV, or by 0.3 for an early metal's d and 0.7 for a metal's p."}, "notes": ["Our DFT code projects the states on free atoms' orbitals, made orthogonal by Löwdin's method, and our own script averages over energy, so counts and shares are approximate.", "A shell's centre is the mean energy of the middle 80% of its filled states, over all its element's atoms, and its marks are the means around their 10% and 90% points. Its count includes its share of the bonds, so a formally empty shell has one too.", "What a shell has below the lowest energy that is counted, as in the 2s bands of N, O and F, is left out, so its count can be short.", "Energies are from the valence-band top, and states are counted down to −12 eV, or −17 for Ba 5p and As 4s. A shell may have gaps between its marks, so its centre is a mean and needn't be a level. Weight in a distant band can pull a mark far out, and the centre too.", "The shares of the highest filled and the lowest empty state are means over any states that are degenerate with them. Those within 0.3 eV can differ, since a flatter band nearby can outweigh that state.", "The empty d shell of Ba is projected on for the shares, and not for the counts.", "The d shell of Ba is wide enough to take in part of the neighbours' states, so its weight in the filled states can be too high.", "These states are calculated without spin–orbit coupling, which would split Ba 5p and Hf 5d.", "The remaining notes are on the crystal's structure and ground state.", "The gap in r²SCAN is typically 20 to 30% too narrow, by our tests."], "caution": "Some of these results are doubtful; see the notes after them.", "structure": {"cell": {"a": 5.273, "c": 7.719}, "sites": [["Ba", "1a", 0, 0, 0], ["Hf", "1b", 0, 0, 0.5], ["As", "2d", "1/3", "2/3", 0.2596], ["O", "2d", "1/3", "2/3", 0.0452], ["O", "6g", 0.0741, 0.3352, 0.3333]], "relaxed_in": "r²SCAN", "starting_structure": "a calculated one from the Alexandria database"}, "values": {"filled_shells": {"Ba 5p": {"electrons_per_atom": 6.0, "centre_eV": -10.35, "lower_mark_eV": -10.5, "upper_mark_eV": -10.1}, "Hf 5d": {"electrons_per_atom": 1.7, "centre_eV": -3.61, "lower_mark_eV": -7.0, "upper_mark_eV": -1.6}, "As 4s": {"electrons_per_atom": 0.5, "centre_eV": -8.17, "lower_mark_eV": -8.6, "upper_mark_eV": -6.8}, "As 4p": {"electrons_per_atom": 1.2, "centre_eV": -4.5, "lower_mark_eV": -5.7, "upper_mark_eV": -2.2}, "O 2p": {"electrons_per_atom": 5.0, "centre_eV": -2.15, "lower_mark_eV": -5.7, "upper_mark_eV": -0.4}}, "shares_within_0.3_eV_of_the_valence_band_top_percent": {"O 2p": 95, "Ba 5d": 1, "As 4p": 1, "the rest": 2}, "shares_within_0.3_eV_of_the_conduction_band_bottom_percent": {"As 4s": 18, "O 2p": 17, "As 4p": 2, "Hf 5d": 2, "Ba 5d": 1, "the rest": 59}, "shares_of_the_highest_filled_state_percent": {"O 2p": 97, "As 4p": 1, "the rest": 2}, "shares_of_the_lowest_empty_state_percent": {"As 4s": 17, "O 2p": 15, "As 4p": 2, "Hf 5d": 1, "the rest": 65}}, "ground_state": {"method": "r²SCAN", "program": "our DFT code", "energy_above_hull_meV_per_atom": 14, "magnetic_order": "none"}, "notes_on_the_results": {"notes": ["The highest energy at which Ba 5p holds most of the states is −10.41 eV, with no empty range between that and the next filled states.", "The rest of the states lies in shells that aren't named, such as most elements' outer s, or in no orbital, as between the atoms. At the conduction-band bottom it is so large that the named shells are a poor description. Most metals' empty p shells aren't projected on, so their neighbours' counts and shares take in part of that weight.", "The remaining notes are on the crystal's structure and ground state.", "The crystal lies 14 meV per atom above another structure of this formula, one from OQMD in space group C2/m."]}, "run_times": {"this_property": ["Our DFT code, r²SCAN single point with density of states, 2 runs (12 atoms, 144 k-points, 1,008-point k-mesh for the density of states): 15 to 18 s each on 16 vCPUs (AMD EPYC).", "Of these, the runs added for the analysis of the shells (methods run: r²SCAN) used 4.8 vCPU-minutes.", "Of these, the runs added for the analysis of the band edges (methods run: r²SCAN) used 4.0 vCPU-minutes.", "A calculation may also rest on runs that weren't added for it."]}}